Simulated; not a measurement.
{"film": "amorphous In–Ga oxide (In:Ga = 1:2)", "defect": "one added H", "series": "Added H atoms in amorphous In–Ga oxide (In:Ga = 1:2), from site to site", "method": "Plane-wave PAW DFT in our DFT code, at the one k-point (¼, ¼, ¼) and at the film's own fixed lattice. r²SCAN found the structures, with the middle of a smooth cutoff at 330 eV in the searches and then at 540 eV. HSE06, DD-PBE0 and HISS are single points at those structures, at 510 eV. DD-PBE0 has 1/ε∞ = 0.284 of exact exchange, by the film's calculated ε∞, and HISS is a double range-separated hybrid. An even number of electrons was relaxed without spin, and then tested for a lower magnetic state in r²SCAN, but in the hybrids only at saddles with a narrow gap. \"HSE06, relaxed\" is no single point, but has each structure converged again in HSE06. At each charge DFT relaxed starting structures about the site, and for a full shell that stayed there a learned potential proposed more. The lowest form at the site was taken, which needn't be the lowest in the cell. Where hops were searched, it then settled, step by step, into any lower minimum that it reaches with its electrons kept, either over less than 0.2 eV or, if that minimum is no hop away, by a way no higher than its lowest hop. Values are for the settled form unless they say otherwise. H was searched throughout one sphere, of radius 3.5 Å about an O, so its forms lie at different places. At +1 it's a hydroxyl. At −1 it was searched as H⁻ on metal, and separately as a hydroxyl beside two electrons that metals trap within 4.2 Å of the H, and a level takes the lower of those in each method unless it says otherwise. That second search mostly began by drawing two metals together as the O between them made way. It had no learned potential, hops or settling, so how fast its form arises is unknown, and charge 0 wasn't started from it. A formation energy has the Fermi level at the conduction edge, counts O from ½O₂ and H from ½H₂ at rest, and has Kumagai and Oba's correction for a charge's images. A level (q/q′) is the Fermi level at which those charges tie. Levels are counted from the same method's conduction edge in the perfect cell, with its atoms at rest, so a negative one is in the gap and a positive one in the band. That edge is at Γ, from a 2×2×2 mesh. Electrons that spread over more than a quarter of the atoms are the band's, and give no value. Atoms' shares and charges, lengths and harmonic wavenumbers are r²SCAN's. A free energy adds the ideal gas and three modes for each atom that comes or goes, and no other change in the film's vibrations or edges. To see whether the glass itself had relaxed, each full shell's form was undone, with any missing O put back in the best of up to 25 holes. A form one hop away wasn't, and may include such a gain. It's the end of one of the lowest few hops, and others may end lower. In, Ga and Zn count as bonded to O within 2.65, 2.35 and 2.5 Å, and to H within 2.45, 2.2 and 2.25. A bond to O is broken or made if it passes that by 0.15 Å on both sides. Coordinates are in Å from the O, the vacant site, the H or the middle of two H.", "film's_making": "The film is modelled by 8 cubic, periodic and stoichiometric cells of 180 atoms, with no surface and no hydrogen of their own. A learned potential cooled each from a melt, at 10 K/ps from 1,900 to 700 K, at no pressure. r²SCAN relaxed the cells to zero pressure, though a cube keeps a shear stress of about 1 GPa, and aged them: it put a vacancy (neutral, and +2) or a proton at each O, or a hydride beside each metal atom, relaxed, undid that and relaxed again, and kept any form that was over 0.04 eV lower with no O–O or metal–metal bond. A wider search can still find lower ones. A sputtered or ALD film isn't made so, and its structure may differ.", "known_errors": "At 34 sites r²SCAN's search was repeated with twice the effort and another seed. Of their 60 forms, 49 kept their energy within 0.05 eV. Seven came out lower, by up to 0.4 eV (about 30% of r²SCAN's gap), and four higher, by up to 0.75. Forms in five compositions were relaxed again in cells eight times as large, in r²SCAN at the lower cutoff and with no new search. Some bare vacancies then gave their electrons to the band, and fell by 0.4 to 1.5 eV (30% of r²SCAN's gap or more), so the small cell can hold forms that a film wouldn't. They were all three neutral ones whose filled level lay within 0.3 eV of the conduction edge, three of 13 from there to 0.7, and seven of nine at +1 within 0.6, but none of 13 deeper forms. With electrons kept at the defect, 39 levels moved by 0.05 eV (root mean square; 4% of that gap), and 81 formation energies by 0.06, but 20 others, in which more than five atoms move over 0.5 Å, by 0.18 (15%). At the same structures, 16 r²SCAN levels differed in VASP by 0.04 eV, and 40 formation energies by 0.07 (root mean squares; 3 and 5% of the gap). From each method's conduction edge, 29 levels lay on average 0.57 eV higher in r²SCAN than in the RPA with G₀W₀'s edge, and 0.40 higher in HSE06 (19 and 14% of G₀W₀'s gap). DD-PBE0's and HISS's differed from the RPA's by 2 and 5% of it (root mean squares), though their gaps are 17% wider. Those tests were made before the hydroxyl was searched at −1. With about twice the starts its energy stayed within 0.05 eV at 17 of 24 sites, fell at six, by up to 0.3 eV (about 25% of r²SCAN's gap), and rose at one, by 0.4. A site then also starts from the whole cell's other minima, which lowered about one in eight, by a median of 0.3 eV and up to 1.2. Others may be missed by as much. In cells eight times as large, 20 forms with two electrons trapped beside one H were relaxed again too. Five of the nine whose filled level lay over r²SCAN's conduction edge or within 0.3 eV of it gave them to the band, but none of 11 deeper ones. With their electrons kept, their levels moved by 0.05 eV (root mean square; 3% of r²SCAN's gap). With the hydroxyl, 13 r²SCAN levels differed in VASP by 0.02 eV (2% of the gap), and 11 lay on average 0.57 eV over the RPA's, HSE06's 0.36 over, DD-PBE0's 0.04 under and HISS's 0.06 over (19, 12, 1 and 2% of G₀W₀'s gap). The correction for images puts its whole charge at the H, which by a model of two point charges lowers its level by about 0.02 eV.", "lab_check": "We found no measured thermodynamic level or formation energy of this defect in an amorphous film, so those and their trends with composition are unchecked. r²SCAN and HSE06 make H a shallow donor in crystalline ZnO, In₂O₃ and β-Ga₂O₃, as H or muonium is observed to be, while DD-PBE0 and HISS put its (+1/−1) level 0.3 eV under β-Ga₂O₃'s conduction edge. In dense amorphous InGaZnO₄ each method makes the lowest H⁺ stabler than the lowest H⁻ up to the conduction edge, in all eight cells, and in HSE06 no neutral atom was stable at any of 58 sites, as measured carriers and muons imply. A hydroxyl beside two trapped electrons, which was searched after that check, is stabler than the cell's lowest H⁺ at the edge in one of them in DD-PBE0 and HISS, and in none in r²SCAN or HSE06. With no bar set, H⁻'s filled level there (at the 50 or so sites where it stood out from the valence band) was on average 27% shallower in HSE06 than a measured state that grows with H but may be OH's, and 3 to 6% deeper in HISS and DD-PBE0. Five of hydrogen's harmonic wavenumbers in crystalline ZnO and In₂O₃ were 5.3% from measured ones in r²SCAN (root mean square, with the stretches' anharmonicity taken out), which just misses our bar of 5%. HSE06's gap of amorphous InGaZnO₄ is 21% under measured ones, and DD-PBE0's and HISS's are 8 to 9% over.", "cell": {"atoms": "In24 Ga48 O108", "side_Å": 13.1, "film's_density_g/cm³": 5.82}, "site": "cell 2, site 159, an O that was chosen at random, apart from its cell's others", "cell's_gap_eV": {"r²SCAN": 1.99, "HSE06": 3.05, "DD-PBE0": 4.08, "HISS": 4.0, "HSE06, relaxed": 3.09}, "calculated_static_permittivity_in_the_correction": 12.8, "charges": [{"charge": "+1", "starting_structures": "57, of which 20 went to another place or bonding", "hydrogen_is": "a hydroxyl", "hydrogen": [{"nearest_O_Å": 1.0, "next_O_Å": 1.61, "between_those_O_Å": 2.58, "nearest_O's_metals": "In at 2.13 Å (6 O), In at 2.19 Å (5 O), In at 2.30 Å (6 O)", "Bader_charge_e": 0.62}], "from_the_chosen_site_Å": 1.15, "film's_change": {"furthest_move": "In by 1.40 Å", "move_over_0.5_Å": "1 In and 2 O", "bonds_broken": "2 In–O and 1 Ga–O", "bonds_made": "3 In–O"}, "atoms_within_3.5_Å_xyz": "H 0.00 0.00 0.00; O -0.54 0.43 -0.73; O 1.19 -0.37 1.01; Ga 1.53 -1.94 0.03; In -1.02 2.37 0.16; In 0.63 0.27 -2.50; O 1.93 1.54 -1.36; O -0.09 -2.85 0.18; In 2.43 1.37 0.64; In 0.06 -0.78 2.76; O 1.81 -1.43 -1.77; O 0.70 2.65 1.18; O -1.91 -1.06 2.10; In -2.45 0.14 -1.96; O -2.84 1.55 -0.46; O -1.22 -1.68 -2.82", "H's_wavenumbers_cm⁻¹": [3003, 1164, 873], "formation_energy_eV": {"r²SCAN": -0.58, "HSE06": -0.41, "DD-PBE0": 0.03, "HISS": -0.05, "HSE06, relaxed": -0.38}, "of_which_the_images'_correction_in_r²SCAN_eV": 0.11, "to_add_for_a_free_energy_eV": {"for its H, against 0.05 bar of H₂": {"100 °C": 0.43}}}, {"charge": "0", "searched_without": "any start from the hydroxyl beside trapped electrons, which with one electron may be a form too, and the lowest", "starting_structures": "2, of which 2 gave electrons to the conduction band", "no_form": "r²SCAN found none here, and the hybrids weren't tried."}, {"charge": "−1", "searched_as": "H⁻ on metal", "starting_structures": "45, of which 9 went to another place or bonding and 7 gave electrons to the conduction band", "hydrogen_is": "H on metal", "hydrogen": [{"nearest_O_Å": 2.378, "its_metals": "In at 1.75 Å (5 O), In at 1.98 Å (4 O)", "Bader_charge_e": -0.4}], "from_the_chosen_site_Å": 2.58, "film's_change": {"furthest_move": "O by 1.57 Å", "move_over_0.5_Å": "1 O", "bonds_broken": "1 In–O", "bonds_made": "1 In–O"}, "atoms_within_3.5_Å_xyz": "H 0.00 0.00 0.00; In -1.39 0.87 -0.62; In 1.90 -0.43 -0.33; O 0.93 -2.18 0.22; O -0.52 2.42 0.58; O 1.21 -0.26 -2.31; O -1.51 -1.58 -1.59; O -0.85 -0.44 2.54; O 2.37 1.28 0.73; Ga 0.87 2.03 1.79; In -0.45 -2.42 1.76; O -2.83 1.01 1.18", "H's_wavenumbers_cm⁻¹": [1797, 714, 686], "highest_filled_Kohn–Sham_level_with_over_8%_on_H,_where_near_or_over_the_valence_edge_eV": {"r²SCAN": -1.52, "HSE06": -2.42, "DD-PBE0": -3.42, "HISS": -3.25, "HSE06, relaxed": -2.48}, "formation_energy_eV": {"r²SCAN": 1.07, "HSE06": 0.87, "DD-PBE0": 0.41, "HISS": 0.43, "HSE06, relaxed": 0.84}, "of_which_the_images'_correction_in_r²SCAN_eV": 0.1, "a_lower_form_one_hop_away": {"hop": "from H on metal to a hydroxyl", "barrier_in_r²SCAN_eV": 1.07, "formation_energy_eV": {"r²SCAN": 0.67, "HSE06": 0.45, "DD-PBE0": 0.05, "HISS": 0.21, "HSE06, relaxed": 0.42}}, "to_add_for_a_free_energy_eV": {"for its H, against 0.05 bar of H₂": {"100 °C": 0.31, "250 °C": 0.43}}}, {"charge": "−1", "searched_as": "a hydroxyl beside two trapped electrons", "starting_structures": "103, of which 25 gave electrons to the conduction band, 20 went to another place or bonding and 7 trapped their charge elsewhere in the film", "hydrogen_is": "a hydroxyl", "hydrogen": [{"nearest_O_Å": 0.971, "next_O_Å": 2.34, "between_those_O_Å": 2.86, "nearest_O's_metals": "In at 2.14 Å (6 O), In at 2.24 Å (6 O), In at 2.31 Å (5 O)", "Bader_charge_e": 0.55}], "trapped_electrons": {"of_the_highest_filled_level": "In with 4 O has 27% (and gains 0.82 e), In with 4 O has 7% (and gains 0.21 e)", "closest_of_those_metals": "In–In at 3.15 Å, against 3.51 in the perfect film"}, "from_the_chosen_site_Å": 0.74, "film's_change": {"furthest_move": "O by 1.66 Å", "move_over_0.5_Å": "3 O and 2 In", "bonds_broken": "3 In–O and 1 Ga–O", "bonds_made": "1 In–O"}, "atoms_within_3.5_Å_xyz": "H 0.00 0.00 0.00; O -0.26 -0.60 -0.72; O 1.95 -0.70 1.08; In 0.11 2.39 0.25; O -1.89 1.47 -0.27; In 1.04 -0.36 -2.42; O -1.21 -1.36 1.99; In -1.35 -2.35 0.15; In -2.00 0.31 -1.93; In 0.69 -1.02 2.71; O 2.40 1.05 -1.47; Ga 2.25 -2.20 0.04; In 2.95 1.05 0.56; O 0.66 -3.12 0.18", "H's_wavenumbers_cm⁻¹": [3559, 906, 618], "trapped_electrons'_Kohn–Sham_level_eV": {"r²SCAN": -0.12, "HSE06": -0.56, "DD-PBE0": -1.42, "HISS": -0.93, "HSE06, relaxed": -0.69}, "formation_energy_eV": {"r²SCAN": 0.69, "HSE06": 0.45, "DD-PBE0": 0.04, "HISS": 0.17, "HSE06, relaxed": 0.42}, "of_which_the_images'_correction_in_r²SCAN_eV": 0.11, "to_add_for_a_free_energy_eV": {"for its H, against 0.05 bar of H₂": {"100 °C": 0.43}}, "relaxed_at_+1,_in_r²SCAN_at_the_lower_cutoff": {"over_the_form_given_at_+1_eV": 0.16, "film's_furthest_atom_from_its_first_place_Å": 1.4}}], "level_(+1/−1)_from_the_conduction_edge_eV": {"r²SCAN": 0.63, "HSE06": 0.43, "DD-PBE0": 0.01, "HISS": 0.11, "HSE06, relaxed": 0.4}, "that_level_with_each_form_at_−1_eV": {"searched as H⁻ on metal": {"r²SCAN": 0.83, "HSE06": 0.64, "DD-PBE0": 0.19, "HISS": 0.24, "HSE06, relaxed": 0.61}, "searched as a hydroxyl beside two trapped electrons": {"r²SCAN": 0.63, "HSE06": 0.43, "DD-PBE0": 0.01, "HISS": 0.11, "HSE06, relaxed": 0.4}}, "that_level_with_the_lower_forms_one_hop_away_eV": {"r²SCAN": 0.63, "HSE06": 0.43, "DD-PBE0": 0.01, "HISS": 0.11, "HSE06, relaxed": 0.4}, "stable_charge_at_the_conduction_edge,_before_any_hop": {"r²SCAN": "+1", "HSE06": "+1", "DD-PBE0": "+1", "HISS": "+1", "HSE06, relaxed": "+1"}, "those_methods_agree_on_it": true, "notes": ["At charge +1, the film doesn't go back once the defect is undone, but in r²SCAN stays 0.14 eV over where it began.", "In the first form at −1, the film doesn't go back once the defect is undone, but in r²SCAN stays 0.27 eV over where it began.", "In the second form at −1, in r²SCAN, the highest filled level lies over the conduction edge or within 0.3 eV of it, so in a larger cell the band may take its electrons.", "In the second form at −1, the film doesn't go back once the defect is undone, but in r²SCAN stays 0.27 eV over where it began."], "note_on_the_runs": "A run of rough relaxations has up to four, with the time of all and the steps of the longest.", "run_times": ["rough r²SCAN relaxations of a search, in our DFT code, 59 runs (180 to 181 atoms): 80 to 3,383 s each on 4 vCPUs (AMD EPYC, Intel Xeon).", "relaxations with a learned potential, and not DFT, 2 runs (181 atoms): 7 to 8 s each on one shared H100.", "r²SCAN relaxation and single point, in our DFT code, 7 runs (180 to 181 atoms): 185 to 507 s each on 8 vCPUs (AMD EPYC, Intel Xeon).", "single points in HSE06, DD-PBE0, HISS, with the search for lower states, in our DFT code, 4 runs (180 to 181 atoms): 41 to 60 s each on one H100.", "HSE06 relaxation and single point, in our DFT code, 4 runs (180 to 181 atoms): 25 to 41 s each on one H100.", "r²SCAN force constants by finite differences, in our DFT code, 3 runs (181 atoms): 214 to 1,212 s each on 8 vCPUs (AMD EPYC, Intel Xeon).", "the molecule H₂ in each method, in our DFT code (2 atoms): 43 s on one H200.", "rough r²SCAN relaxations of a search, in our DFT code (180 atoms): 43 s on 8 vCPUs (AMD EPYC).", "single points in r²SCAN, HSE06, DD-PBE0, HISS, with the search for lower states, in our DFT code (180 atoms): 136 s on one H100.", "single points in HSE06, with the search for lower states, in our DFT code (180 atoms): 40 s on one H100."]}